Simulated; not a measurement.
{"material": "Cu2ZrAl", "space_group": "Fm-3m (225)", "method": "Plane-wave PAW DFT in our DFT code, on a perfect, fully ordered crystal, which may really be disordered, or stable only at another pressure or temperature. The main method, r²SCAN, relaxed it at 0 K within its space group, and searched its primitive cell for a lower electronic or magnetic state. Its Fermi surface is in r²SCAN, PBEsol, LAK (the meta-GGA of Lebeda, Aschebrock and Kümmel), HSE06 and r²SCAN with spin–orbit coupling, all from that structure and any moments, with no further search. Spin–orbit coupling is left out unless it's named. The interpolated bands were cut into sheets at a row of energies, for a thermal mean at 295 K, and Chambers's formula was summed over the electrons' semiclassical orbits on them, without magnetic breakdown. Except in any section on phonons, the scattering isn't calculated. Every state is assumed to have either the same mean free path λ or the same relaxation time, whose size then cancels from the weak-field Hall coefficient.", "definitions": "The Hall tensor R is that of E = (R B) × J, and is negative for electrons. Its mean is a third of its trace. The Hall density is 1/|eR|, from that mean, and counts the carriers only for a single round pocket. ρλ is the resistivity times an equal path, and its mean is that of the mean conductivity. The Hall mobility is the size of the mean R over the mean resistivity, so in an anisotropic metal it mixes directions. It's left out where the anisotropy is extreme, or puts it above the mobility for every choice of axes. The ballistic conductance is per area of the named plane. x lies along a, y in the plane of a and b, and z at right angles to both.", "tests": "Our tests, as shares of a Hall tensor's largest component (or of 0.5e-10 m³/C, if that is more), for assumed scattering: in the main method, finer meshes and sheets moved about 4,000 metals' tensors at 0 K by a median 0.3%, about one in 100 by over 10%, and the worst by 56%. Our own sum over the triangles stands in for the orbits where the usual sheets failed, where ρλ differs over tenfold between directions, or where the tensors at 0 and 295 K lie very far apart. In PBEsol, VASP with BoltzTraP2 repeated 131 cells of up to 8 atoms within a median 2.5% for equal paths and 5% for equal times, though a tenth were over about 20% off, and the worst 73%. The finer settings moved the mean transverse magnetoresistance at 100 T nm by a median 0.3% of itself and up to 20%, where it's over 0.001%. HSE06's k-mesh is twice as coarse as the others', and neither it nor the phonons' meshes were tested.", "lab_check": "Our Hall coefficients missed their lab check, which was fixed beforehand for equal paths. In 15 nonmagnetic compounds at room temperature, two of them silicides and none an aluminide, the main method's differed from the measured ones by a median 59%, with one sign wrong, and 5 of 14 elements' signs were wrong too. For equal times the compounds' differed by 57%, with no sign wrong. With the phonons' own scattering they differed by 39%, with no sign wrong, in the 14 that gave a value. Most of the measurements are of films or were read off figures, and three doubtful ones were left out. Other studies of three of our worst misses, which we looked for only afterwards, differ from those used by up to tenfold and lie nearer to ours, so these figures may overstate our errors up to twofold.", "series": ["Crystals in Fm-3m with 1 Al, 2 Cu and 1 X in the primitive cell: Hall coefficients", "Crystals in Fm-3m with 2 Cu, 1 Zr and 1 X in the primitive cell: Hall coefficients", "Crystals in Fm-3m with 1 Al, 1 Zr and 2 X in the primitive cell: Hall coefficients"], "with_the_phonons'_scattering": {"method": "The linearised Boltzmann equation was solved at 295 K, at each functional's own 0 K lattice and without spin–orbit coupling, with harmonic phonons and their couplings from density-functional perturbation theory. It leaves out thermal expansion, anharmonicity, defects and all other scattering. The mean free path is ρλ over the resistivity, averaged over three axes.", "by_method": {"r²SCAN": {"Hall_coefficient_1e-10_m3_C": -2.2, "resistivity_uohm_cm": 16.9, "mean_free_path_nm": 7.28, "Hall_mobility_cm2_V_s": 13.0, "cell_lengths_A": [6.204, 6.204, 6.204]}, "PBEsol": {"Hall_coefficient_1e-10_m3_C": -2.24, "resistivity_uohm_cm": 17.4, "mean_free_path_nm": 6.95, "Hall_mobility_cm2_V_s": 13.0, "cell_lengths_A": [6.172, 6.172, 6.172]}, "RPBE": {"Hall_coefficient_1e-10_m3_C": -2.41, "resistivity_uohm_cm": 17.7, "mean_free_path_nm": 7.15, "Hall_mobility_cm2_V_s": 14.0, "cell_lengths_A": [6.302, 6.302, 6.302]}}, "the_resistivity's_lab_check": "This method missed its lab check. At room temperature the main method differed from the measured phonon-limited resistivities of 10 compounds by a factor of 1.6 on average (7 too low). Studies of one compound can differ by 70%. It differed from 16 less certain values, most of which include defects' resistance, by a factor of 1.9 on average (15 too low)."}, "Hall_coefficient_at_295_K_for_assumed_scattering_1e-10_m3_C": {"r²SCAN": {"equal_mean_free_paths": -2.02, "equal_relaxation_times": -2.24}, "PBEsol": {"equal_mean_free_paths": -2.03, "equal_relaxation_times": -2.27}, "LAK": {"equal_mean_free_paths": -1.96, "equal_relaxation_times": -2.17}, "HSE06": {"equal_mean_free_paths": -1.83, "equal_relaxation_times": -2.05}, "r²SCAN with spin–orbit coupling": {"equal_mean_free_paths": -2.02, "equal_relaxation_times": -2.24}}, "its_mean_for_equal_paths": {"sign": "All 5 methods with a value have it negative, though they share that assumption.", "range_across_methods_1e-10_m3_C": 0.2, "as_percent_of_their_mean_size": 10.0}, "from_that_mean": {"r²SCAN": {"sign": "as of electrons", "Hall_density_1e22_per_cm3": 3.09, "Hall_density_per_atom": 0.461, "Hall_mobility_for_each_nm_of_path_cm2_V_s": 1.64}, "PBEsol": {"sign": "as of electrons", "Hall_density_1e22_per_cm3": 3.08, "Hall_density_per_atom": 0.459, "Hall_mobility_for_each_nm_of_path_cm2_V_s": 1.66}, "LAK": {"sign": "as of electrons", "Hall_density_1e22_per_cm3": 3.19, "Hall_density_per_atom": 0.476, "Hall_mobility_for_each_nm_of_path_cm2_V_s": 1.57}, "HSE06": {"sign": "as of electrons", "Hall_density_1e22_per_cm3": 3.41, "Hall_density_per_atom": 0.509, "Hall_mobility_for_each_nm_of_path_cm2_V_s": 1.47}, "r²SCAN with spin–orbit coupling": {"sign": "as of electrons", "Hall_density_1e22_per_cm3": 3.08, "Hall_density_per_atom": 0.46, "Hall_mobility_for_each_nm_of_path_cm2_V_s": 1.64}}, "by_band_in_r²SCAN_for_equal_paths": {"about": "The bands near the Fermi level, upwards in energy, but for those with next to no part. Two that a screw axis sticks together on a face of the zone count as one.", "bands": [{"percent_of_the_conductivity": 100.0, "part_of_the_mean_Hall_coefficient_1e-10_m3_C": -2.02}]}, "magnetoresistance": {"about": "The rise of the resistivity in a field, in % and to no finer than 0.001, for equal paths. It depends only on the field times the path. A mean is over fields and currents along x, y and z. These values have no lab check.", "transverse_mean": {"r²SCAN": {"100 T nm": 0.19, "1000 T nm": 11.0}, "PBEsol": {"100 T nm": 0.19, "1000 T nm": 11.0}, "LAK": {"100 T nm": 0.18, "1000 T nm": 11.0}, "HSE06": {"100 T nm": 0.19, "1000 T nm": 11.0}, "r²SCAN with spin–orbit coupling": {"100 T nm": 0.19, "1000 T nm": 11.0}}, "longitudinal_mean": {"r²SCAN": {"100 T nm": 0.27, "1000 T nm": 14.0}, "PBEsol": {"100 T nm": 0.27, "1000 T nm": 15.0}, "LAK": {"100 T nm": 0.26, "1000 T nm": 14.0}, "HSE06": {"100 T nm": 0.26, "1000 T nm": 14.0}, "r²SCAN with spin–orbit coupling": {"100 T nm": 0.27, "1000 T nm": 14.0}}}, "Fermi_surface": {"r²SCAN": {"rho_lambda_1e-16_ohm_m2": 12.3, "mean_speed_1e5_m_s": 7.53, "ballistic_conductance_1e15_S_m2": {"(001)": 0.566, "(110)": 0.604, "(111)": 0.642}}, "PBEsol": {"rho_lambda_1e-16_ohm_m2": 12.2, "mean_speed_1e5_m_s": 7.05, "ballistic_conductance_1e15_S_m2": {"(001)": 0.574, "(110)": 0.609, "(111)": 0.646}}, "LAK": {"rho_lambda_1e-16_ohm_m2": 12.4, "mean_speed_1e5_m_s": 7.61, "ballistic_conductance_1e15_S_m2": {"(001)": 0.558, "(110)": 0.598, "(111)": 0.636}}, "HSE06": {"rho_lambda_1e-16_ohm_m2": 12.5, "mean_speed_1e5_m_s": 8.68, "ballistic_conductance_1e15_S_m2": {"(001)": 0.559, "(110)": 0.599, "(111)": 0.635}}, "r²SCAN with spin–orbit coupling": {"rho_lambda_1e-16_ohm_m2": 12.3, "mean_speed_1e5_m_s": 7.53, "ballistic_conductance_1e15_S_m2": {"(001)": 0.566, "(110)": 0.604, "(111)": 0.642}}}, "at_0_K": {"Hall_coefficient_1e-10_m3_C": {"r²SCAN": {"equal_mean_free_paths": -2.01, "equal_relaxation_times": -2.23}}, "largest_change_of_a_component_with_finer_meshes_and_sheets_in_r²SCAN": {"equal_mean_free_paths": {"1e-10_m3_C": 0.002, "percent_of_the_largest_component": 0.1}, "equal_relaxation_times": {"1e-10_m3_C": 0.001, "percent_of_the_largest_component": 0.0}}}, "copper_calculated_likewise": {"Hall_coefficient_at_295_K_1e-10_m3_C": {"with_the_phonons'_scattering": {"r²SCAN": -0.399, "PBEsol": -0.389, "RPBE": -0.477}, "equal_mean_free_paths": {"r²SCAN": -0.357, "PBEsol": -0.358, "LAK": -0.35, "HSE06": -0.375}, "equal_relaxation_times": {"r²SCAN": -0.452, "PBEsol": -0.453, "LAK": -0.444, "HSE06": -0.472}}, "transverse_magnetoresistance_at_100_T_nm_percent": {"r²SCAN": 0.027, "PBEsol": 0.027, "LAK": 0.027, "HSE06": 0.028}}, "structure_in_r²SCAN": {"conventional_cell": {"lengths_A": [6.2039, 6.2039, 6.2039], "angles_deg": [90.0, 90.0, 90.0]}, "primitive_vectors_A": [[0.0, 3.1019, 3.1019], [3.1019, 0.0, 3.1019], [3.1019, 3.1019, 0.0]], "fractional_sites": [["Zr", 0.5, 0.5, 0.5], ["Al", 0.0, 0.0, 0.0], ["Cu", 0.75, 0.75, 0.75], ["Cu", 0.25, 0.25, 0.25]]}, "run_times": ["r²SCAN relaxation of the crystal, with a search for lower electronic states, in our DFT code (4 atoms): 17 s on 32 vCPUs (AMD EPYC).", "r²SCAN Fermi sheets at 295 K, with their orbits in a magnetic field, in our DFT code (4 atoms): 16 s on 16 vCPUs (AMD EPYC).", "r²SCAN Fermi sheets at 0 K, with their orbits in a magnetic field, in our DFT code, 2 runs (4 atoms): 7 to 11 s each on 16 vCPUs (AMD EPYC).", "PBEsol Fermi sheets at 295 K, with their orbits in a magnetic field, in our DFT code (4 atoms): 22 s on 16 vCPUs (Intel Xeon).", "LAK Fermi sheets at 295 K, with their orbits in a magnetic field, in our DFT code (4 atoms): 18 s on 16 vCPUs (AMD EPYC).", "HSE06 Fermi sheets at 295 K, with their orbits in a magnetic field, in our DFT code (4 atoms): 30 s on 16 vCPUs (Intel Xeon).", "r²SCAN with spin–orbit coupling Fermi sheets at 295 K, with their orbits in a magnetic field, in our DFT code (4 atoms): 25 s on 16 vCPUs (AMD EPYC 9R45).", "r²SCAN phonons and their Hall coefficient, in our DFT code (4 atoms): 239 s on 32 vCPUs (Intel Xeon).", "PBEsol relaxation of the crystal, with a search for lower electronic states, in our DFT code (4 atoms): 19 s on 32 vCPUs (AMD EPYC).", "PBEsol phonons and their Hall coefficient, in our DFT code (4 atoms): 219 s on 32 vCPUs (Intel Xeon).", "RPBE relaxation of the crystal, with a search for lower electronic states, in our DFT code (4 atoms): 15 s on 32 vCPUs (AMD EPYC).", "RPBE phonons and their Hall coefficient, in our DFT code (4 atoms): 319 s on 32 vCPUs (Intel Xeon)."]}